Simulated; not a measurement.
{"formula": "Sb6O5F8", "space_group": "P1", "property": "refractive index and optical absorption", "method": {"name": "r²SCAN+rVV10 by independent particles, moved to HSE06's gap, without excitons, local fields, phonons or spin–orbit coupling", "program": "dft", "known_error": "In our tests on 54 crystals with direct gaps over 1.2 eV, it missed the refractive index measured below the gap by 3% on average, while Abbe numbers were about a quarter too high, and absorption near the edge was often only half the measured."}, "notes": ["Local fields would lower the index and the absorption most for light polarised perpendicular to its chains. If p, d or f levels of Sb form a band edge, spin–orbit coupling mixes them, which can brighten a weak or forbidden transition, though not one that parity forbids, and can shrink the spread between polarisations.", "The remaining notes are on the crystal's structure and ground state.", "The gap in r²SCAN+rVV10 is typically 20 to 30% too narrow, by our tests."], "caution": "The crystal's structure or ground state is in some doubt; see the notes after the results.", "structure": {"cell": {"a": 4.159, "b": 5.947, "c": 13.474, "alpha": 95.64, "beta": 103.94, "gamma": 92.73}, "sites": [["Sb", "1a", 0, 0, 0], ["Sb", "1a", 0.0577, 0.3535, 0.4763], ["Sb", "1a", 0.3362, 0.9469, 0.2966], ["Sb", "1a", 0.279, 0.4853, 0.7994], ["Sb", "1a", 0.6414, 0.3181, 0.1546], ["Sb", "1a", 0.6742, -0.0583, 0.6009], ["O", "1a", 0.1163, 0.2091, 0.1385], ["O", "1a", 0.3566, 0.1611, 0.4184], ["O", "1a", 0.5383, 0.0446, 0.0533], ["O", "1a", 0.7124, 0.1352, 0.2745], ["O", "1a", 1.022, 0.142, 0.5746], ["F", "1a", 0.0349, 0.7244, 0.0662], ["F", "1a", 0.4813, 0.4665, 0.5776], ["F", "1a", 0.3682, 0.7958, 0.8611], ["F", "1a", 0.3876, 0.3891, 0.9359], ["F", "1a", 0.6846, 0.7888, 0.39], ["F", "1a", 0.827, 0.5439, 0.8321], ["F", "1a", 0.7499, 0.0992, 0.7391], ["F", "1a", 1.0387, 0.747, 0.6538]], "relaxed_in": "r²SCAN+rVV10", "starting_structure": "a calculated one from the Materials Project"}, "values": {"refractive_index_at_long_wavelengths": 1.86, "electronic_permittivity": 3.46, "refractive_index_at_589_nm": 1.91, "refractive_index_at_589_nm_by_polarisation": {"nearly perpendicular to the ac plane": 1.87, "at 26° from c": 1.88, "at 11° from a": 1.97}, "birefringence_at_long_wavelengths": 0.086, "birefringence_at_589_nm": 0.096, "abbe_number": 26, "onset_of_direct_absorption_at_1_per_μm_eV": 4.39, "onset_above_band_gap_eV": 0.07, "onset_of_direct_absorption_at_10_per_μm_eV": 4.98, "direct_absorption_at_589_nm_per_μm": 0, "efficiency_of_an_ideal_solar_cell_0.5_μm_thick_by_direct_absorption_percent": 0.0}, "ground_state": {"method": "r²SCAN+rVV10", "program": "dft", "energy_above_hull_meV_per_atom": 56, "magnetic_order": "none"}, "notes_on_the_results": {"notes": ["Every transition is moved up by 0.77 eV, which makes the least direct gap 4.39 eV, as in HSE06. The band gap in HSE06 is 4.33 eV, and without phonons nothing is absorbed between the two.", "The transition across r²SCAN+rVV10's least direct gap, at Γ, is weak: its Kane energy 2|p|²/m is 0.37 eV, as a mean over polarisations. The first transition at that point whose mean Kane energy is 1 eV or more lies 1.41 eV higher.", "Some polarisation reaches 1 per μm at 4.39 eV, and at 4.71 eV all of them do, a spread of 0.32 eV. The first polarisation lies at 17° from b and the last at 29° from c, 82° apart.", "Up to 11 eV, the mean ε₂, smoothed by 0.1 eV, has a peak of 4.4 at 7.0 eV.", "The onsets share the error of HSE06's gap. In our tests on crystals other than halides to which it gave 4 to 6 eV, HSE06 missed 14 measured band gaps by 0.4 eV on average, nearly always too narrow, and 28 edges of absorption by as much, either way.", "The remaining notes are on the crystal's structure and ground state.", "The crystal's relaxation moved far from the starting structure.", "Started from a learned potential's guess instead, DFT relaxes the crystal into another form, with space group P1 and 17.78 Å³ per atom, which is 6 meV per atom lower.", "Another structure of this formula, one from the Materials Project in space group P2_1/c, lies 21 meV per atom below the crystal."]}, "run_times": {"this_property": ["HSE06 single point with band energies (19 atoms, 18 k-points, bands at 8 k-points): 48 s on 16 vCPUs (Intel Xeon).", "r²SCAN+rVV10 single point with independent-particle optics (19 atoms, 60 k-points, 30-point k-mesh for the optics, 153 bands, k·p interpolation between the k-points): 33 s on 16 vCPUs (Intel Xeon).", "r²SCAN+rVV10 single point with independent-particle optics (19 atoms, 60 k-points, 1 k-point for the optics, 36 empty bands): 47 s on 16 vCPUs (Intel Xeon).", "Together these used 34 vCPU-minutes."]}}